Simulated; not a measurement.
{"formula": "Ba4HgI5", "space_group": "Immm", "property": "Bader charges", "method": {"name": "r²SCAN+rVV10, with Bader's analysis of the density", "program": "our DFT code", "known_error": "In our tests on over 100 crystals, our DFT code's and VASP's mean charges of an element differed by 0.01 e in the median, and by about 0.3 e at most, in perchlorates, where our DFT code's match a calculation with all the electrons."}, "notes": ["Sites are numbered by element in the order of the structure's list, and are given only where an element's atoms differ by 0.05 e or more.", "A Bader charge is not an oxidation state: in a salt it's usually smaller, and in an alloy it also counts how the atoms share the space.", "Our own script averages the atoms' charges, and gives any maximum of the density on a bond between two like atoms of a non-metal or metalloid to those atoms.", "The values leave out spin–orbit coupling.", "The remaining notes are on the crystal's structure and ground state.", "r²SCAN+rVV10 can choose the wrong magnetic order, or give one to a crystal that really has none."], "caution": "The crystal's structure or ground state is in some doubt; see the notes after the results.", "values": {"mean_charges_e": {"Ba": 1.4, "Hg": -1.63, "I": -0.79}, "charges_of_unlike_sites_e": {"Ba1": 1.35, "Ba2": 1.45}, "mean_basin_volumes_Å3": {"Ba": 30.9, "Hg": 57.2, "I": 56.0}}, "structure": {"cell": {"a": 5.075, "b": 9.355, "c": 19.995}, "sites": [["Ba", "4g", 0, 0.2571, 0], ["Ba", "4i", 0, 0, 0.3204], ["Hg", "2c", 0.5, 0.5, 0], ["I", "2b", 0, 0.5, 0.5], ["I", "8l", 0, 0.2371, 0.1713]], "relaxed_in": "r²SCAN+rVV10", "starting_structure": "a calculated one from the Alexandria database"}, "ground_state": {"method": "r²SCAN+rVV10", "program": "our DFT code", "energy_above_hull_meV_per_atom": 72, "magnetic_order": "antiferromagnetic"}, "notes_on_the_results": {"notes": ["The basins leave out 3% of the cell, where the density is under 0.001 electrons per bohr³.", "The remaining notes are on the crystal's structure and ground state.", "The crystal's relaxation began in space group C2/m with 10 atoms in the primitive cell, and ended within 0.03 Å of the higher symmetry of space group Immm.", "The ground state's band edges weren't searched for again with spin–orbit coupling, so its gap with that may be too wide.", "In r²SCAN+rVV10, a gap as narrow as this crystal's is often half the real one, or less."]}, "run_times": {"this_property": ["Our DFT code, r²SCAN+rVV10 single point with Bader charges (20 atoms, 4×4×4 k-mesh, spin-polarised): 4.3 min on 16 vCPUs (Intel Xeon)."]}}